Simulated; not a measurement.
{"formula": "IrSbSe", "space_group": "P2_13", "property": "point defect", "of": {"defect": "I on Se's site"}, "method": {"name": "DD-RSH-CAM supercell at one k-point, with the atoms held where r²SCAN left them after a search in PBEsol, and corrected for its size", "program": "VASP 6.6.1, with our DFT code for the band gap and the permittivities, and pydefect 0.10.1 for the correction", "known_error": "Seventeen donors' levels were 0.19 eV from measured ones on average, but the six deeper than 0.1 eV were 0.4 off and the worst 1.7."}, "notes": ["Charges from +1 to −1 were calculated, in a supercell of 48 atoms whose images lie 10.8 Å apart. There, at one mean-value k-point, away from Γ, VASP relaxed eight defect structures with PBEsol, and then, with r²SCAN, the best at each charge that the defect held. A relaxation stops, often at its first step in the second functional, once it is predicted to gain under 4 meV more in the first or 8 meV in the second, and that gain is counted. One that runs out of steps may have up to 50 meV left. The size correction (after Kumagai and Oba) uses a static permittivity of 20.", "Only the nearest neighbours are listed, so longer bonds may be left out.", "The remaining notes are on the crystal's structure and ground state.", "The gap in r²SCAN is typically 20 to 30% too narrow, by our tests."], "caution": "Some of these results are doubtful; see the notes after them.", "structure": {"cell": {"a": 6.229}, "sites": [["Ir", "4a", 0.254, 0.254, 0.254], ["Sb", "4a", 0.626, 0.626, 0.626], ["Se", "4a", 0.8703, 0.8703, 0.8703]], "relaxed_in": "r²SCAN", "starting_structure": "a calculated one from the Materials Project"}, "values": {"host_band_gap_eV": 1.71}, "ground_state": {"method": "r²SCAN", "program": "our DFT code", "energy_above_hull_meV_per_atom": 0, "magnetic_order": "none"}, "notes_on_the_results": {"notes": ["VASP then ran DD-RSH-CAM on three of the defect's structures and on the perfect cell, with the atoms held. Those are the states that were stable in r²SCAN or might become so, and the hybrid hasn't tested any other charge. The valence-band top is the perfect cell's highest level, moved by r²SCAN's step from its k-point to the true top, and the gap of 1.7 eV is DD-RSH-CAM's by our DFT code. These values leave out spin–orbit coupling, which narrows the ground state's gap by 0.07 eV. DD-RSH-CAM's share of exact exchange falls from 100% at short range to 6% at long range, which is the inverse of the crystal's electronic permittivity, and is half way between at 0.4 Å. Where a band edge is made of d levels whose shell isn't full, DD-RSH-CAM's gap can be far too wide: by 1 to 3 eV in the monoxides from MnO to NiO (Liu et al., 2020, J. Phys.: Condens. Matter 32, 015502). In our tests it is 0.7 eV too wide in TiO₂, whose shell is empty, and in LiCoO₂, whose cobalt has no moment, it is 6.5 eV where HSE06 gives 4.2.", "A carrier is widely spread in the hybrid. In so small a cell its exchange with itself and the size correction then make its level too deep, so that isn't settled.", "A charge of −1 isn't counted, since its last carriers are probably the band's own, which only so small a cell holds near the defect.", "As the Fermi level rises through the gap, the defect's charge seems to go from +1 to −1. (+1/−1) isn't settled, and came out 1.67 eV above the valence-band top and 0.05 eV below the conduction-band bottom. It takes more than one electron at once, but there the charge 0 lies 0.01 eV higher by a hydrogen-like estimate, so near that a negative U isn't shown.", "Counting from the valence-band top, the study from r²SCAN's energies, in HSE06's gap of 1.9 eV, has (+1/0) shallow, about 0.04 eV from the conduction-band bottom by a hydrogen-like model.", "At a charge of +1, it has 3 Ir at 2.64 Å and 1 Sb at 2.83 Å, where Se had 3 Ir at 2.57 Å and 1 Sb at 2.64 Å. At a charge of −1, it has 3 Ir at 2.65 Å and 1 Sb at 2.91 Å, where Se had 3 Ir at 2.57 Å and 1 Sb at 2.64 Å.", "In DD-RSH-CAM some of the charge is in a band at a charge of 0, so that state is left out.", "At a charge of −1 a carrier has a wide orbital, which in so small a cell gains up to 0.12 eV too much by exchange with itself, so it may be bound that much less.", "At a charge of −1 the extra electrons spread widely from each of the search's usual starting structures that settled in PBEsol, whose conduction band lies too low. A DX centre isn't ruled out.", "These further numbers aren't settled. A state at a charge of 0 isn't counted, since some of the charge is in a band. If it is counted, then by DD-RSH-CAM's own states, at +1, 0 and −1, (+1/0) lies 0.12 eV below the conduction-band bottom. The energy of so spread an electron depends on the cell. At its one k-point, the perfect crystal's lowest empty level lies 0.17 eV above the conduction-band bottom, and the electron gains up to 0.12 eV by exchange with itself.", "Another form of this crystal is 2 meV per atom lower, so this one may be unstable to a distortion that this supercell can't hold."]}, "run_times": {"this_property": ["Our DFT code, r²SCAN DFPT permittivity and Born charges with their ground state (12 atoms, 54 k-points, further k-points of its own for the field's response): 28 s on 16 vCPUs (AMD EPYC).", "Our DFT code, RPA@r²SCAN dielectric matrix at one q-point with its ground state (12 atoms, 4 k-points, 1,008 empty bands, 150 eV screening cutoff): 23 s on 16 vCPUs (AMD EPYC).", "Our DFT code, DD-RSH-CAM single point (12 atoms, 54 k-points): 66 s on 16 vCPUs (AMD EPYC).", "Our DFT code, DD-RSH-CAM's screened stand-in single point with band energies (12 atoms, 54 k-points, bands at 4 k-points): 2.0 min on 16 vCPUs (AMD EPYC).", "Our DFT code, r²SCAN single point (12 atoms, 54 k-points): 10 s on 4 vCPUs (AMD EPYC).", "Our DFT code, HSE06 single point with band energies (12 atoms, 54 k-points, bands at 4 k-points): 95 s on 16 vCPUs (AMD EPYC).", "Our DFT code, r²SCAN single point with band energies (12 atoms, 5×5×5 k-mesh, bands at 4 k-points): 13 s on 4 vCPUs (AMD EPYC).", "Our DFT code, r²SCAN DFPT Γ-point phonons, permittivity and Born charges with their ground state (12 atoms, 54 k-points, further k-points of its own for the field's response): 41 s on 16 vCPUs (AMD EPYC).", "pydefect, finite-size charge corrections, 10 runs: 2 to 3 s each on 4 vCPUs, summing to 22 s.", "Its runs, timed or not, include those on the perfect crystal, and the semilocal search for the defect's structures."]}}